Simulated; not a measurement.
{"formula": "LaPdP", "space_group": "I4_1md", "property": "band gap", "method": {"name": "HSE06, without phonons or spin–orbit coupling", "program": "dft", "known_error": "In our tests HSE06 closed several narrow gaps, of up to 0.3 eV, and an optical one of 0.75 eV. A zero can also be false where the real crystal has a lower symmetry."}, "caution": "The crystal's structure or ground state is in some doubt; see the notes after the results.", "values": {"band_gap_eV": 0.0}, "structure": {"cell": {"a": 4.156, "c": 14.784}, "sites": [["La", "4a", 0, 0, 0], ["Pd", "4a", 0, 0, 0.4156], ["P", "4a", 0, 0, 0.5821]], "relaxed_in": "r²SCAN", "starting_structure": "a calculated one from the Alexandria database"}, "ground_state": {"method": "r²SCAN", "program": "dft", "energy_above_hull_meV_per_atom": 25, "band_gap_eV": 0.0, "magnetic_order": "none"}, "notes_on_the_results": {"notes": ["The remaining notes are on the crystal's structure and ground state.", "The crystal lies 25 meV per atom above another structure of this formula, one from the Materials Project in space group P6_3/mmc."]}, "run_times": {"this_property": ["HSE06 single point with band energies (6 atoms, 147 k-points, bands at 9 k-points): 14 s on 16 vCPUs (AMD EPYC)."]}}